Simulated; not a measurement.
{"formula": "HgCdS2", "space_group": "Pna2_1", "property": "point defect", "of": {"defect": "interstitial S"}, "method": {"name": "HSE06 supercell at one k-point, with the atoms held where r²SCAN+rVV10 left them after a search in PBEsol, and corrected for its size", "program": "VASP 6.6.1, with our DFT code for the band gap and the permittivities, and pydefect 0.10.1 for the correction"}, "notes": ["Charges from +4 to −2 were calculated, in a supercell of 48 atoms whose images lie 9.9 Å apart. There, at one mean-value k-point, away from Γ, VASP relaxed 23 defect structures with PBEsol, and then, with r²SCAN+rVV10, the best at each charge that the defect held. A relaxation stops, often at its first step in the second functional, once it is predicted to gain under 4 meV more in the first or 8 meV in the second, and that gain is counted. One that runs out of steps may have up to 50 meV left. The size correction (after Kumagai and Oba) uses a static permittivity of 12.5 to 13.8 by axis.", "Only its likeliest places were calculated, so a lower one may have been missed. Only the nearest neighbours are listed, so longer bonds may be left out.", "The remaining notes are on the crystal's structure and ground state.", "Without spin–orbit coupling, a narrow gap in r²SCAN+rVV10 of a compound of Sb, Te, Hg or Tl can be too wide as well as too narrow."], "values": {"host_band_gap_eV": 1.32, "stable_charges": [2, 0], "further_charges_may_be_stable": true, "transition_levels": [{"charges": "+2/0", "above_valence_band_eV": 0.57, "below_conduction_band_eV": 0.76}]}, "structure": {"cell": {"a": 7.2, "b": 8.304, "c": 6.777}, "sites": [["Hg", "4a", 0.0834, 0.1245, 0], ["Cd", "4a", 0.0838, 0.6245, 0.0002], ["S", "4a", 0.0821, 0.6237, 0.6261], ["S", "4a", 0.0844, 0.1269, 0.6224]], "relaxed_in": "r²SCAN+rVV10", "starting_structure": "a calculated one from the Alexandria database"}, "ground_state": {"method": "r²SCAN+rVV10", "program": "our DFT code", "energy_above_hull_meV_per_atom": 25, "magnetic_order": "none"}, "notes_on_the_results": {"notes": ["VASP then ran HSE06 on five of the defect's structures and on the perfect cell, with the atoms held. Those are the states that were stable in r²SCAN or might become so, and the hybrid hasn't tested any other charge. The valence-band top is the perfect cell's highest level, moved by r²SCAN's step from its k-point to the true top, and the gap of 1.3 eV is HSE06's by our DFT code. These values leave out spin–orbit coupling, which narrows the ground state's gap by 0.03 eV.", "As the Fermi level rises through the gap, the defect's charge goes from +2 to 0. (+2/0) lies 0.57 eV above the valence-band top and 0.76 eV below the conduction-band bottom. It takes more than one electron at once, but there the charge +1 lies 0.01 eV higher, so near that a negative U isn't shown. No negative state was found to be stable in the gap.", "Counting from the valence-band top, the study from r²SCAN+rVV10's energies, in the same gap, has (+2/+1) at 0.43 eV; (+1/0) at 0.57 eV.", "At a charge of 0, it has 1 S at 2.04 Å, and one S atom has moved 1.1 Å away from it. At a charge of +2, it has 2 S at 2.07 to 2.10 Å, and one Hg atom has moved 1.3 Å away from it."], "on_the_method": {"known_error": "This sort of defect wasn't checked systematically, but donors' levels deeper than 0.1 eV were 0.3 eV from measured ones on average, and anion vacancies' 0.5 eV."}}, "run_times": {"this_property": ["Our DFT code, r²SCAN single point, 2 runs (16 atoms): 27 s (36 k-points) and 38 s (96 k-points) on 4 vCPUs (AMD EPYC).", "Our DFT code, r²SCAN single point with band energies (16 atoms, 72 k-points, bands at 93 k-points): 34 s on 16 vCPUs (AMD EPYC).", "Our DFT code, r²SCAN single point with band energies (16 atoms, 72 k-points, bands at 4 k-points): 43 s on 4 vCPUs (AMD EPYC).", "Our DFT code, HSE06 single point (16 atoms, 54 k-points): 2.0 min on 32 vCPUs (AMD EPYC).", "Our DFT code, r²SCAN single point with band energies (16 atoms, 54 k-points, bands at 4 k-points): 18 s on 4 vCPUs (AMD EPYC).", "Our DFT code, r²SCAN DFPT Γ-point phonons, permittivity and Born charges with their ground state (16 atoms, 96 k-points, further k-points of its own for the field's response): 5.4 min on 16 vCPUs (AMD EPYC).", "pydefect, finite-size charge corrections, 28 runs: 2 to 3 s each on 4 vCPUs (AMD EPYC), summing to 73 s.", "Its runs, timed or not, include those on the perfect crystal, and the semilocal search for the defect's structures."]}}